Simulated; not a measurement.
{"title": "A matched pair for the selective deposition of HfO₂: HfCl₄, with iPrOH as the inhibitor, on W(110) and on SiO₂", "precursor": "HfCl₄ [hafnium tetrachloride]", "inhibitor": "iPrOH [isopropanol]", "co-reactant": "H₂O [water]", "series": ["Selective deposition: HfCl₄ [hafnium tetrachloride], after each inhibitor, on two surfaces. The first is bare W(110), and the second is amorphous SiO₂ with 4.1 OH per nm²"], "method": "Plane-wave PAW DFT, on periodic slabs. Learned potentials quenched any glass and proposed the poses and paths, and r²SCAN+rVV10 refined the lowest, so it gives the structures, bond lengths and charges. The other functionals' energies are single points on those structures, with hybrids only where the slab has a gap. A lower pose or path may exist, and only a few sorts of first reaction were searched. On a layer those were up to three sorts at what is left of the surface, and one attack on the inhibitor.", "known_errors": "Such calculations failed our test of whether they predict a measured selectivity. A kinetic rule, which we fixed beforehand, turned their energies into a call of growth on one surface, on the other, or with no selectivity. It was right for 22 of 50 published cases (44%), where always saying “no selectivity” is right for 25. Of the 25 selective cases it got 6 and had 3 backwards, and it called 9 of the other 25 selective. Where all the functionals agreed it was right for 19 of 38. On 24 further cases it got 11, as does that same guess. This tests the slabs, the energies and that rule together, and says nothing of any one energy's accuracy. The simpler comparisons of rates that are given here weren't tested themselves, and neither they nor the methods' agreement should be read as a forecast of whether or where a film grows. Each surface is one small, ideal patch, which is taken to stay as it is. A rate is that of the most reactive site that was found, however scarce, so a face with few such sites can seem as reactive as one with many. Steps, grain boundaries, dirt, later reactions, the precursor's decomposition in the gas and the growth of nuclei are left out, so a ratio of first steps' rates isn't a film's selectivity. This method's transition states missed our check against measurements: r²SCAN+rVV10 put 18 of 19, mostly of small molecules on silicon and metals, lower against the gas than experiments do, and was off by 0.38 eV on average (76% of their mean size, or 3.7 decades in a rate at 250 °C), and rev-vdW-DF2 by 0.30 eV (59%). A second check judged r²SCAN+rVV10's mean errors by pass marks that we fixed beforehand. Its measurements are mostly of small molecules, and its desorptions mostly of weakly bound ones, near 200 K. The 55 free-energy barriers to desorption from metals were 22% off, mostly too high, which passes, but is no better than guessing one value for all (rev-vdW-DF2 was 30% off, mostly too low, and misses). Without Au and Ag r²SCAN+rVV10's error is 32%, which would miss. The 31 on bare oxides and graphite were 18% off, which passes (rev-vdW-DF2 was 29% off, and misses). The 20 prefactors of desorption were 1.5 decades off, mostly too high, which only just passes, but is no better than guessing one value for all. The 16 free-energy barriers to a first reaction on metals were 26% off, mostly too low, which misses (rev-vdW-DF2 was 26% off, mostly too low, and misses). The 14 free-energy barriers to a layer's decomposition on metals were 51% off, mostly too high, which misses, and is no better than guessing one value for all (rev-vdW-DF2 was 50% off, and misses). The worst was four times too high, in a perfect layer that left its fragments no free site, and 3 more layers gave no value. The 10 chances that a precursor reacts at a collision were 4.2 decades off, too high in 8, which misses, and is no better than guessing one value for all (rev-vdW-DF2 was 4.0 decades off, too high in 8, and misses). About half of those references are our estimates from the dose that saturates a face, whereas the calculation is for its best site. The 12 chances that H₂ or CH₄ reacts at a collision with a metal were 1.6 decades off, too high in 12, which passes (rev-vdW-DF2 was 1.0 decades off, too high in 10, and passes). The 43 full layers' densities were 27% off, which misses. On metals the outcome was right for 42 of 43 molecules that react on heating, and 18 of 27 that leave whole, which misses. Another 5 of its slowest cases hadn't ended. No rate was checked for a precursor of Mo, Ru or Hf, on a native oxide, or for any precursor on a layer. The SiO₂ slab isn't in its lowest form. The values here count from the slab as it was prepared, unless they say otherwise.", "definitions": "Energies are electronic ones, in eV, with no zero-point term. A binding energy, a top and a reaction energy count from the surface and the molecule apart, and are negative where they lie lower. A reaction's top is its highest saddle, or what stands in for one, and its products may lie higher still. Its barrier is that top above the whole molecule's bound state, as it's given. No barrier was searched between that state and the gas or a path's start, so the desorption barrier is taken as the binding's size. A reaction's values are those of the site where its path was followed, and its product may lie lower at another. A table of the fastest reaction's rates takes each method's own fastest at each temperature. But on a layer each reaction's way in from the gas was followed too, and gives the top where it's the harder step. A layer's loss counts from the intact layer, with any co-reactant apart. It's that of one of the better-held molecules, so a weaker one may go sooner, and the last ones later. A method that has no value for it is given r²SCAN+rVV10's in the fates. Those and the uptakes are a freshly dosed layer's, before any co-reactant. A star marks what is bound to the surface, and ·H a molecule or ligand that has taken up a hydrogen.", "rates": {"about": "Rates are by transition-state theory, from each named method's energies on r²SCAN+rVV10's structures, with a value for each temperature. The spread is the range of the methods' logarithms. rev-vdW-DF2 and optB88-vdW are close kin, so their agreement shows little. Gases are ideal, with their translation, rigid rotation, symmetry number and spin. Calculated vibrations are r²SCAN+rVV10's harmonic ones, of the whole molecule and of the surface's light atoms that it engages. A small imaginary one counts as real, and any under 50 cm⁻¹ is raised to that. Vibrations from the clean face are r²SCAN+rVV10's harmonic ones for the same sort of state without the inhibitor, so they leave out any entropy that crowding takes. Estimated vibrations come from a rule of ours, which turns a gas's rigid motions into soft vibrations and is fitted to calculated ones, so their prefactors are only typical ones. On 919 calculated states, most of them outside that fit, it misses the free energy's thermal part by 12% on average (about 13-fold in a rate at 280 °C), and by far more with bulky ligands, so it's shifted to match a like calculated state where there is one. Every site is taken to cover 0.2 nm², to match the calculated one, to ignore its neighbours and to trap each molecule that strikes it while it's empty. Desorption follows from that by detailed balance. “At once” marks a constant over kT/h, about 10¹³ s⁻¹, where this theory fails and no spread is given. A reaction's rate is how fast an unreacted site is converted for good, if that were its only reaction. A product can fall back until its by-product leaves, or until a further step uses it up, which is assumed to take a second. Only the time that a site spends unreacted is counted, so a rate can exceed that step's. A layer's group that leaves as a molecule counts as lost only once it's in the gas. An H atom that splits off an arriving molecule on a metal is assumed not to return. The rate includes the wait for a molecule, so it can't exceed the collisions, and methods that all reach that limit may still differ on the barrier. Tunnelling, other conformers and a weakly bound molecule's free gliding are left out, so the spread isn't the whole error. These are single steps on an ideal face, and not rates of growth.", "celsius": [150, 250, 350], "pressures_Pa": {"precursor": 10, "inhibitor": 100, "co-reactant": 100}}, "surfaces": {"W(110)": {"is": "bare W(110)", "work_function_eV": {"r²SCAN+rVV10": 4.99}}, "SiO₂": {"is": "amorphous SiO₂ with 4.1 OH per nm²", "note": "This is one patch of 1.5 nm² of one glass, whose sites differ from each other and from other patches'. It has strained small rings, and hollows about 5 Å deep.", "slab's_band_edges_from_the_vacuum_eV": {"r²SCAN+rVV10": {"highest_filled": -8.15, "lowest_empty": -1.93}, "HSE06-D3(BJ)": {"highest_filled": -9.09, "lowest_empty": -1.75}}}}, "precursor_on_the_clean_surfaces": {"W(110)": {"cell": "1.13 nm², 64 atoms before the gas, 3×3 k-points and 510 eV", "whole_molecule": {"held_by": "4 bonds between its Hf and the face's W and 3 bonds between its Cl and the face's W", "shortest_distances_Å": {"its Hf to the face's W": 2.76, "its Cl to the face's W": 2.51}, "its_most_stretched_bond": "Hf–Cl, by 10%", "bader_charge_of_the_bound_molecule_e": -0.65, "binding_energy_eV": {"r²SCAN+rVV10": -3.09, "rev-vdW-DF2": -2.74, "optB88-vdW": -2.7, "spread": "0.39 eV (13%)"}, "vibrations": "calculated", "desorption": {"log10_prefactor_per_second_at_250_C": 17.4, "log10_rate_constant_per_second": {"r²SCAN+rVV10": [-18.1, -11.3, -6.7], "rev-vdW-DF2": [-14.0, -8.0, -3.9], "optB88-vdW": [-13.5, -7.6, -3.6], "spread": [4.6, 3.7, 3.1]}}}, "fastest_reaction_by_r²SCAN+rVV10_at_250_C": {"equation": "HfCl₄ → HfCl₃* + Cl*", "doubts": ["Some of these results are doubtful; see the notes after them."], "sort": "scission of its Hf–Cl bond", "lengths_at_its_top_Å": {"Hf–Cl, parting": 3.27}, "bader_charge_of_the_gas's_atoms_at_its_end_e": -1.16, "reaction_energy_eV": {"rev-vdW-DF2": -2.66, "optB88-vdW": -2.48}, "vibrations": "calculated", "log10_prefactor_per_second_at_250_C": 12.2, "notes_on_the_results": {"doubts": ["By r²SCAN+rVV10 at 250 °C its product mostly falls back, so its rate rests on the assumed further step, and would be higher if that is quicker, as when its parts move apart on the metal or one of them desorbs."]}}}, "SiO₂": {"cell": "1.45 nm², 101 atoms before the gas, 1×1 k-points and 540 eV", "whole_molecule": {"held_by": "2 bonds between its Hf and the face's O and 2 hydrogen bonds between its Cl and the face's H", "shortest_distances_Å": {"its Hf to the face's O": 2.32, "its Cl to the face's H": 2.36}, "its_most_stretched_bond": "Hf–Cl, by 6%", "bader_charge_of_the_bound_molecule_e": -0.04, "binding_energy_eV": {"r²SCAN+rVV10": -1.32, "rev-vdW-DF2": -1.03, "optB88-vdW": -1.28, "HSE06-D3(BJ)": -1.36, "ωB97M-V": -1.44, "spread": "0.41 eV (31%)"}, "vibrations": "calculated", "desorption": {"log10_prefactor_per_second_at_250_C": 17.4, "log10_rate_constant_per_second": {"r²SCAN+rVV10": [3.0, 5.7, 7.6], "rev-vdW-DF2": [6.4, 8.5, 9.9], "optB88-vdW": [3.5, 6.2, 8.0], "HSE06-D3(BJ)": [2.5, 5.4, 7.3], "ωB97M-V": [1.6, 4.6, 6.7], "spread": [4.8, 3.9, 3.2]}}}, "fastest_reaction_by_r²SCAN+rVV10_at_250_C": {"equation": "O–H* + HfCl₄ → O–HfCl₃* + HCl", "sort": "exchange of its Cl with the face's O–H", "lengths_at_its_top_Å": {"O–H, parting": 1.39, "H–Cl, forming": 1.43, "Hf–O, forming": 2.1}, "reaction_energy_with_the_by_product_in_the_gas_eV": {"r²SCAN+rVV10": -0.56, "rev-vdW-DF2": -0.43, "optB88-vdW": -0.59, "HSE06-D3(BJ)": -0.66, "ωB97M-V": -0.67, "spread": "0.24 eV (43%)"}, "desorption_barrier_of_the_by_product_eV": {"r²SCAN+rVV10": 0.5, "rev-vdW-DF2": 0.4, "optB88-vdW": 0.49, "HSE06-D3(BJ)": 0.43, "ωB97M-V": 0.49, "spread": "0.10 eV (20%)"}, "vibrations": "calculated", "log10_prefactor_per_second_at_250_C": 12.5}}}, "inhibitor_on_the_clean_surfaces": {"W(110)": {"cell": "1.13 nm², 64 atoms before the gas, 3×3 k-points and 540 eV", "whole_molecule": {"held_by": "1 bond between its O and the face's W", "shortest_distances_Å": {"its O to the face's W": 2.17}, "bader_charge_of_the_bound_molecule_e": 0.0, "binding_energy_eV": {"r²SCAN+rVV10": -1.22, "rev-vdW-DF2": -1.04, "optB88-vdW": -1.09, "spread": "0.18 eV (15%)"}, "vibrations": "calculated", "desorption": {"log10_prefactor_per_second_at_250_C": 16.3, "log10_rate_constant_per_second": {"r²SCAN+rVV10": [3.0, 5.5, 7.2], "rev-vdW-DF2": [5.1, 7.3, 8.7], "optB88-vdW": [4.5, 6.8, 8.3], "spread": [2.1, 1.8, 1.5]}}}, "fastest_reaction_by_r²SCAN+rVV10_at_250_C": {"equation": "iPrOH → OiPr* + H*, by O–H scission", "doubts": ["Some of these results are doubtful; see the notes after them."], "sort": "scission of its O–H bond", "lengths_at_its_top_Å": {"O–H, parting": 1.18}, "bader_charge_of_the_gas's_atoms_at_its_end_e": -1.17, "vibrations": "calculated", "log10_prefactor_per_second_at_250_C": 12.4, "notes_on_the_results": {"doubts": ["Its reaction energy is that of a lower form of the product, to which no way was calculated."]}}, "other_reactions": [{"equation": "iPrOH → C₃H₇O* + H*, by C–H scission", "notes_on_the_results": {"doubts": ["A path with a saddle 0.79 eV lower was passed over, for its poorer product or its other stages."]}}]}, "SiO₂": {"cell": "1.45 nm², 101 atoms before the gas, 1×1 k-points and 540 eV", "whole_molecule": {"held_by": "1 hydrogen bond between its O and the face's H and 1 hydrogen bond between its H and the face's O", "shortest_distances_Å": {"its O to the face's H": 1.59, "its H to the face's O": 1.89}, "bader_charge_of_the_bound_molecule_e": 0.05, "binding_energy_eV": {"r²SCAN+rVV10": -1.09, "rev-vdW-DF2": -1.05, "optB88-vdW": -1.22, "HSE06-D3(BJ)": -1.11, "ωB97M-V": -1.06, "spread": "0.17 eV (16%)"}, "vibrations": "calculated", "desorption": {"log10_prefactor_per_second_at_250_C": 17.3, "log10_rate_constant_per_second": {"r²SCAN+rVV10": [5.5, 7.8, 9.3], "rev-vdW-DF2": [5.9, 8.1, 9.6], "optB88-vdW": [3.9, 6.5, 8.2], "HSE06-D3(BJ)": [5.2, 7.5, 9.1], "ωB97M-V": [5.8, 8.0, 9.5], "spread": [2.0, 1.6, 1.4]}}}, "fastest_reaction_by_r²SCAN+rVV10_at_250_C": {"equation": "OH* + iPrOH → OiPr* + H₂O", "sort": "condensation of its O–H with the face's O–H group", "lengths_at_its_top_Å": {"O–H, parting": 1.16, "Si–O, forming": 1.79, "H–O, forming": 1.2}, "reaction_energy_with_the_by_product_in_the_gas_eV": {"r²SCAN+rVV10": -0.15, "rev-vdW-DF2": -0.14, "optB88-vdW": -0.22, "HSE06-D3(BJ)": -0.16, "ωB97M-V": -0.19, "spread": "0.08 eV (53%)"}, "desorption_barrier_of_the_by_product_eV": "The products lie under 0.1 eV higher apart than where the path ended, which may be a strained state.", "vibrations": "calculated", "log10_prefactor_per_second_at_250_C": 11.5}, "other_reactions": [{"equation": "iPrOH → OiPr* + H*, by O–H scission, opening one of the face's Si–O bonds", "doubts": ["Some of these results are doubtful; see the notes after them."], "notes_on_the_results": {"doubts": ["At 250 °C its product mostly falls back.", "A stretch of its way has no located saddle, and a higher one may lie there.", "A path with a saddle 0.37 eV lower was passed over, for its poorer product or its other stages."]}}]}}, "inhibitor_layers": {"W(110)": {"form": "a layer of C₃H₇O from iPrOH, held by O–W bonds (iPrOH → C₃H₇O* + ½ H₂)", "molecules_in_the_cell": 6, "molecules_per_nm2": 4.0, "height_Å": 4.6, "bonds_to_the_face": {"O–W": {"for_each_molecule": 2.7, "mean_Å": 2.2}}, "share_of_the_face_hidden_from_above": 0.89, "widest_opening_from_above_Å": 1.3, "widest_opening_with_one_missing_Å": 2.4, "energy_of_adding_the_first_eV": {"r²SCAN+rVV10": -1.94, "rev-vdW-DF2": -1.75, "optB88-vdW": -1.84, "spread": "0.19 eV (10%)"}, "loss_by_heat": {"equation": "C₃H₇O* → C₃H₇* + O*", "doubts": ["Some of these results are doubtful; see the notes after them."], "reaction_energy_eV": {"r²SCAN+rVV10": -0.84, "rev-vdW-DF2": -0.67, "optB88-vdW": -0.61, "spread": "0.23 eV (27%)"}, "vibrations": "estimated", "log10_rate_of_crossing_its_top_per_molecule_per_second": {"r²SCAN+rVV10": [6.0, 7.4, 8.4], "rev-vdW-DF2": [5.3, 6.9, 7.9], "optB88-vdW": [5.4, 6.9, 8.0], "spread": [0.7, 0.5, 0.5]}, "notes_on_the_results": {"doubts": ["Its top has no imaginary vibration among the atoms that were moved, so it's very flat, or needs more of the face to move.", "Its saddle is DFT's version of a proposed path's top, and wasn't joined to the reactants and the product, so a higher one may lie on the way.", "In C₃H₇O* → C₃H₇* + O* nothing was followed to the gas. Its products were reached by no joined path, and may still lie far above their lowest places. So the molecule may decompose nearly as fast as it crosses that top.", "The layer is crowded, in that its weakest molecule gains 0.8 eV less than a lone one in r²SCAN+rVV10. Any one molecule's loss can relieve that, so a fast loss may only thin the layer."]}}, "loss_by_H₂O": {"equation": "C₃H₇O* + H₂O → iPrOH + OH*", "doubts": ["Some of these results are doubtful; see the notes after them."], "note": "In r²SCAN+rVV10 its top is crossed far faster than this, and the rate is set by the escape of what leaves.", "reaction_energy_with_the_by_product_adsorbed_eV": {"r²SCAN+rVV10": -0.37, "rev-vdW-DF2": -0.31, "optB88-vdW": -0.37, "spread": "0.06 eV (16%)"}, "reaction_energy_with_the_by_product_in_the_gas_eV": {"r²SCAN+rVV10": 0.71, "rev-vdW-DF2": 0.62}, "the_same_with_the_product_settled_to_a_lower_form_which_the_rates_do_not_use_eV": {"r²SCAN+rVV10": 0.38, "rev-vdW-DF2": 0.35, "optB88-vdW": 0.47, "spread": "0.12 eV (32%)"}, "vibrations": "calculated", "notes_on_the_results": {"doubts": ["This is of H₂O's binding. The face has rearranged under the bound molecule, in that 1 of its W–O bonds parted. The binding includes that, and no barrier to it was searched for.", "The layer is crowded, in that its weakest molecule gains 0.8 eV less than a lone one in r²SCAN+rVV10. Any one molecule's loss can relieve that, so a fast loss may only thin the layer."]}}}, "SiO₂": {"form": "a layer of C₃H₇O and H from iPrOH, held by O–Si bonds, in which each molecule has opened one of the face's own bonds (iPrOH → C₃H₇O* + H*)", "doubts": ["Some of these results are doubtful; see the notes after them."], "molecules_in_the_cell": 2, "molecules_per_nm2": 1.4, "height_Å": 3.8, "bonds_to_the_face": {"O–Si": {"for_each_molecule": 1.0, "mean_Å": 1.61}}, "hydrogen_bonds": {"the face's O–H to its O": {"for_each_molecule": 0.5, "mean_Å": 1.75}}, "share_of_the_face_hidden_from_above": 0.33, "widest_opening_from_above_Å": 7.3, "widest_opening_with_one_missing_Å": 10.6, "face's_protons_left_in_the_cell": {"O–H": 8}, "energy_of_adding_the_first_eV": {"r²SCAN+rVV10": -1.43, "rev-vdW-DF2": -1.35, "optB88-vdW": -1.52, "HSE06-D3(BJ)": -1.41, "ωB97M-V": -1.42, "spread": "0.17 eV (12%)"}, "notes_on_the_results": {"doubts": ["By r²SCAN+rVV10 this form wouldn't be taken up in 100 s at 100 Pa and then stay for a second, between 100 and 300 °C, so the layer may not form.", "The layer that we call full hides 33% of the face, not counting the face's own groups, and has an opening 7.3 Å wide. One more molecule can be added, and only our criterion on its energy stops the layer there.", "Its first molecule's energy is -1.43 eV in r²SCAN+rVV10, where the separate calculation of its reactions on the clean face gave -0.89, at another site or in another pose or cell.", "The layer with a hole lies 0.8 eV above the best packing of as many molecules, and one of its face's atoms is 3.2 Å from its place on the clean face. So the hole may be more reactive than a site that was never filled."]}}}, "precursor_on_a_full_layer": {"W(110)": {"note": "These take the layer as given, though r²SCAN+rVV10 doesn't show it to stay at 150 or 250 or 350 °C.", "cell": "1.48 nm², with 150 atoms in the slab and its layer, 2×2 k-points and a cutoff of 540 eV", "doubts": ["Some of these results are doubtful; see the notes after them."], "whole_molecule": {"held_by": "no bond or hydrogen bond, going by distances", "height_of_its_Hf_above_the_undisturbed_layer's_highest_heavy_atom_Å": 3.4, "bader_charge_of_the_bound_molecule_e": -0.05, "binding_energy_eV": {"r²SCAN+rVV10": -0.38, "rev-vdW-DF2": -0.33, "optB88-vdW": -0.49, "spread": "0.16 eV (42%)"}, "vibrations": "estimated", "desorption": {"log10_rate_constant_per_second": {"r²SCAN+rVV10": ["at once", "at once", "at once"], "rev-vdW-DF2": ["at once", "at once", "at once"], "optB88-vdW": [12.0, 12.9, "at once"]}}}, "other_reactions": [{"equation": "[C₃H₇O]* + HfCl₄ → Cl* + [C₃H₇O]HfCl₃, where the inhibitor's group is in square brackets", "doubts": ["Some of these results are doubtful; see the notes after them."], "r²SCAN+rVV10": {"reaction_energy_with_the_by_product_in_the_gas_eV": -0.43}, "notes_on_the_results": {"doubts": ["Its saddle wasn't followed down to the reactants and the products.", "The surface without what leaves was built afresh from the undisturbed layer, which gave a lower form than the search's own. No path to that form was searched."]}}], "notes_on_the_results": {"doubts": ["The whole precursor also has a lower state between the inhibitors. In r²SCAN+rVV10 it lies at -0.80 eV from the gas, and a held structure on that way in at +0.33. The rates don't wait in it, and so may be too high where it's cool."]}}, "SiO₂": "It wasn't calculated, since this layer isn't shown to stay at any of these temperatures, by any of the methods."}, "precursor_on_a_layer_with_one_molecule_missing": {"W(110)": {"note": "These take the layer as given, though r²SCAN+rVV10 doesn't show it to stay at 150 or 250 or 350 °C.", "cell": "1.48 nm², with 139 atoms in the slab and its layer, 2×2 k-points and a cutoff of 540 eV", "not_searched": ["No further reaction was searched, since in the learned potential the precursor reacts freely with the face itself."], "whole_molecule": {"held_by": "no bond or hydrogen bond, going by distances", "height_of_its_Hf_above_the_undisturbed_layer's_highest_heavy_atom_Å": 3.0, "bader_charge_of_the_bound_molecule_e": -0.02, "binding_energy_eV": {"r²SCAN+rVV10": -0.37, "rev-vdW-DF2": -0.31, "optB88-vdW": -0.47, "spread": "0.16 eV (43%)"}, "vibrations": "estimated", "desorption": {"log10_rate_constant_per_second": {"r²SCAN+rVV10": ["at once", "at once", "at once"], "rev-vdW-DF2": ["at once", "at once", "at once"], "optB88-vdW": [12.3, "at once", "at once"]}}}, "fastest_reaction_by_r²SCAN+rVV10_at_250_C": {"equation": "HfCl₄ → HfCl₃* + Cl*", "doubts": ["Some of these results are doubtful; see the notes after them."], "sort": "scission of its Hf–Cl bond", "lengths_at_its_top_Å": {"Hf–Cl, parting": 2.89}, "reaction_energy_eV": {"r²SCAN+rVV10": -2.61, "rev-vdW-DF2": -2.26, "optB88-vdW": -2.28, "spread": "0.35 eV (13%)"}, "vibrations": "from the clean face and estimated", "notes_on_the_results": {"doubts": ["Its saddle wasn't followed down to the reactants and the products."]}}}, "SiO₂": "It wasn't calculated, since this layer isn't shown to stay at any of these temperatures, by any of the methods."}, "comparison": {"about": "These are calculated steps on ideal slabs, and no forecast of whether or where a film grows, even where the methods agree. A rule that we built on such steps called 22 of 50 published cases of selective deposition rightly (44%), where always saying “no selectivity” gets 25. What follows comes from the same states as the rates above. The precursor's uptake is how often an empty site gains it for at least a second. Where the bound molecule stays that long, every collision is assumed to count, less any that a calculated saddle before that state turns back. Otherwise it's the collisions times the chance of its likeliest reaction that leaves its central atom there. It has a range where a product can fall back or carry that atom off, or where the whole molecule, if it ignored its neighbours, would fill most sites but leaves within a second, as the further step that uses that state up takes a second or no time. Where r²SCAN+rVV10 has a by-product leave within that second, its calculated exit is the further step, and gives no range. By our own criterion the inhibitor stays where a lone molecule takes the layer's form within 100 s at 100 Pa, and then can't return to the gas within a second. A form that loses an H to a metal, or an acidic one to a bare metallic nitride's N or a metal's adsorbed O (whose hop to the metal is assumed), stays instead unless it's over 0.2 eV uphill in free energy, with that H adsorbed or gone as H₂ at 0.1 Pa, and always where we lack the H's energy. The layer is then taken to be complete, unless heat removes one of its molecules, or takes one over the top of a scission on a metal (other than a β hydrogen's), within a second, which may only thin it, and the precursor then has no rate. Nor has it where a form that wouldn't last crosses such a top, or loses one of two fragments other than H, sooner than it returns to the gas. Otherwise, where no form stays the surface is taken to be clean, though a few molecules may still break there, and where only another form does, whose layer wasn't calculated, the precursor has no rate. A layer is full by our own cut-off on what a further molecule gains, and a missing molecule's site is as it was before the inhibitor came. Further bonds, cross-links and reactions of a molecule's leftover ligands are left out, and only a few sorts of loss were searched. A form that has given off a by-product is assumed not to return, though on a hydroxylated oxide it might, by taking a neighbouring OH's proton.", "the_inhibitor's_fate": {"W(110)": {"r²SCAN+rVV10": ["thins or decomposes", "thins or decomposes", "thins or decomposes"], "rev-vdW-DF2": ["thins or decomposes", "thins or decomposes", "thins or decomposes"], "optB88-vdW": ["thins or decomposes", "thins or decomposes", "thins or decomposes"]}, "SiO₂": {"r²SCAN+rVV10": ["doesn't stay by the paths that were found", "doesn't stay by the paths that were found", "has no known fate (its layer's energies and a lone molecule's disagree)"], "rev-vdW-DF2": ["doesn't stay by the paths that were found", "doesn't stay by the paths that were found", "has no known fate (its layer's energies and a lone molecule's disagree)"], "optB88-vdW": ["doesn't stay by the paths that were found", "has no known fate (its layer's energies and a lone molecule's disagree)", "has no known fate (its layer's energies and a lone molecule's disagree)"], "HSE06-D3(BJ)": ["doesn't stay by the paths that were found", "doesn't stay by the paths that were found", "doesn't stay by the paths that were found"], "ωB97M-V": ["doesn't stay by the paths that were found", "doesn't stay by the paths that were found", "doesn't stay by the paths that were found"]}}, "log10_of_the_precursor's_uptake_on_W(110)_over_that_on_SiO₂": {"without the inhibitor": {"r²SCAN+rVV10": [0.0, 0.0, 0.0], "rev-vdW-DF2": [0.1, 0.4, 1.0], "optB88-vdW": [0.0, 0.0, 0.1], "spread": [0.1, 0.4, 1.0]}}, "at_250_C": {"without the inhibitor": "By r²SCAN+rVV10, on W(110) the precursor binds by 3.1 eV and stays, and is assumed to be taken up at every collision, which is an upper limit, as any barrier on its way in is left out. On SiO₂ the precursor is taken up by reacting (O–H* + HfCl₄ → O–HfCl₃* + HCl), at about 10^4 s⁻¹. Its calculated uptake is within tenfold on the two by all 3 methods. It's over 1 s⁻¹ on both by all 3 methods."}}}